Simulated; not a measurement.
{"formula": "LiBS3", "space_group": "Pnma", "property": "orbital make-up of the electronic states", "method": {"name": "r²SCAN, with Löwdin's projections of the states", "program": "our DFT code", "known_error": "In our tests on 61 crystals, our DFT code and VASP agreed within 0.05 eV on a centre and 1 point on a share nine times in ten, but another choice of orbitals often changes a share by 10 to 60% of itself, and typically moves a centre by 0.1 eV, or by 0.3 for an early metal's d and 0.7 for a metal's p."}, "notes": ["Our DFT code projects the states on free atoms' orbitals, made orthogonal by Löwdin's method, and our own script averages over energy, so counts and shares are approximate.", "A shell's centre is the mean energy of the middle 80% of its filled states, over all its element's atoms, and its marks are the means around their 10% and 90% points. Its count includes its share of the bonds, so a formally empty shell has one too.", "Energies are from the valence-band top, and states are counted down to −17 eV. A shell may have gaps between its marks, so its centre is a mean and needn't be a level. Weight in a distant band can pull a mark far out, and the centre too.", "The shares of the highest filled and the lowest empty state are means over any states that are degenerate with them. Those within 0.3 eV can differ, since a flatter band nearby can outweigh that state.", "The rest of the states lies in shells that aren't named, such as most elements' outer s, or in no orbital, as between the atoms. Most metals' empty p shells aren't projected on, so their neighbours' counts and shares take in part of that weight.", "The remaining notes are on the crystal's structure and ground state.", "The gap in r²SCAN is typically 20 to 30% too narrow, by our tests."], "caution": "The crystal's structure or ground state is in some doubt; see the notes after the results.", "structure": {"cell": {"a": 5.562, "b": 9.073, "c": 6.369}, "sites": [["Li", "4a", 0, 0, 0], ["B", "4c", 0.0098, 0.25, 0.3967], ["S", "4c", 0.3632, 0.25, 0.3765], ["S", "8d", 0.0867, 0.5866, 0.4243]], "relaxed_in": "r²SCAN", "starting_structure": "a calculated one from the Alexandria database"}, "values": {"filled_shells": {"B 2p": {"electrons_per_atom": 2.3, "centre_eV": null, "lower_mark_eV": null, "upper_mark_eV": -2.8}, "S 3p": {"electrons_per_atom": 4.4, "centre_eV": -3.53, "lower_mark_eV": -7.6, "upper_mark_eV": -0.8}}, "shares_within_0.3_eV_of_the_valence_band_top_percent": {"S 3p": 97, "the rest": 2}, "shares_within_0.3_eV_of_the_conduction_band_bottom_percent": {"S 3p": 74, "B 2p": 4, "the rest": 22}, "shares_of_the_highest_filled_state_percent": {"S 3p": 98, "the rest": 1}, "shares_of_the_lowest_empty_state_percent": {"S 3p": 73, "B 2p": 4, "the rest": 23}}, "ground_state": {"method": "r²SCAN", "program": "our DFT code", "energy_above_hull_meV_per_atom": 33, "magnetic_order": "none"}, "notes_on_the_results": {"notes": ["Part of B 2p lies far down, among the s bands, which pull its lower mark down to −14.1 eV, and can pull its centre too, which comes out at −7.05 eV, so neither is given as a value.", "The remaining notes are on the crystal's structure and ground state.", "Learned potentials relaxed some other structures of this formula and put them higher, and DFT didn't calculate them, so one may still be lower."]}, "run_times": {"this_property": ["Our DFT code, r²SCAN single point with density of states (20 atoms, 60 k-points, 540-point k-mesh for the density of states): 24 s on 16 vCPUs (Intel Xeon)."]}}